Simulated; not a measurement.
{"formula": "Ti2TaO6", "space_group": "C2/m", "property": "band gap", "method": {"name": "HSE06, without phonons or spin–orbit coupling, but for the values that name the coupling", "program": "dft", "known_error": "In our tests on seven magnetic oxides of Ti or V, HSE06's gap was 0.9 to 2.2 eV wider than the measured one."}, "notes": ["Whether the gap is direct is judged in the zone of the magnetic cell, which is twice as large as the crystal's primitive cell and folds its bands.", "HSE06 can hold up moments and open a false gap in a compound that is really a metal, as many with one d electron or a mixed valence are.", "That is with the moments along c, and is only an estimate, since a magnet's band edges may be other states in the two methods.", "The remaining notes are on the crystal's structure and ground state.", "r²SCAN+U can choose the wrong magnetic order, or give one to a crystal that really has none.", "A U can give moments to a compound with one d electron that really has none, as it does the metal SrVO₃, and VO₂, whose ions really pair."], "caution": "The crystal's structure or ground state is in some doubt; see the notes after the results.", "values": {"band_gap_eV": 1.41, "gap_type": "indirect", "least_direct_gap_eV": 1.44, "band_gap_with_spin_orbit_eV": 1.41, "sizes_of_the_largest_moments_within_atomic_spheres_μB": {"Ti": 0.33}}, "structure": {"cell": {"a": 5.006, "b": 8.608, "c": 4.472, "beta": 91.35}, "sites": [["Ti", "4g", 0, 0.3413, 0], ["Ta", "2c", 0, 0, 0.5], ["O", "4i", 0.327, 0, 0.2528], ["O", "8j", 0.165, 0.1639, 0.7612]], "relaxed_in": "r²SCAN+U (U = 1.4 eV on Ti)", "starting_structure": "a calculated one, made by putting other elements into a structure from the Materials Project or the Crystallography Open Database and relaxing it with the learned potential PET-OMat"}, "ground_state": {"method": "r²SCAN+U", "program": "dft", "energy_above_hull_meV_per_atom": 48, "band_gap_eV": 0.79, "band_gap_with_spin_orbit_eV": 0.79, "magnetic_order": "antiferromagnetic"}, "notes_on_the_results": {"notes": ["Spin–orbit coupling doesn't change the gap in r²SCAN+U on this structure, and so is taken not to change HSE06's.", "The remaining notes are on the crystal's structure and ground state.", "The crystal's relaxation began in space group P-31m with 9 atoms in the primitive cell, and didn't keep that symmetry.", "Another structure of this formula, one built by analogy with a form of TaV₂O₆, in space group P4_2/mnm, lies 36 meV per atom below the crystal."]}, "run_times": {"this_property": ["HSE06 single point with band energies (18 atoms, 36 k-points, bands at 6 k-points, spin-polarised): 28 s on 16 vCPUs (AMD EPYC)."]}}